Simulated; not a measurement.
{"formula": "HgCdTeSe", "space_group": "R3m", "property": "point defect", "of": {"defect": "Te on Se's site"}, "method": {"name": "r²SCAN+rVV10 supercell at one k-point, searched from several starting structures in PBEsol, corrected for its size, and set against HSE06's band edges", "program": "VASP 6.6.1, with our DFT code for the band edges and the permittivity, and pydefect 0.10.1 for the correction", "known_error": "This sort of defect wasn't checked systematically, but donors' levels deeper than 0.1 eV were 0.4 eV from measured ones on average, and anion vacancies' 0.6 eV; formation energies were 0.5 eV off for Schottky and Frenkel pairs, nearly all in halides, and a like calculation of neutral oxygen vacancies was 0.8 eV off; those tests had no host whose gap r²SCAN closes."}, "notes": ["An electron that might trap itself beside it wasn't sought. Only the nearest neighbours are listed, so longer bonds may be left out."], "caution": "Some of these results are doubtful; see the notes after them.", "values": {"host_band_gap_eV": 0.4, "stable_charges": [0], "transition_levels": [], "formation_energy_with_fermi_level_at_valence_band_top_eV": {"0": -0.22}, "formation_energy_with_fermi_level_in_mid_gap_eV": -0.22, "growth_for_these_energies": {"favours_the_defect": "most", "chemical_potentials_from_elements_at_0_K_eV": {"Te": 0.0, "Se": -0.42}, "in_equilibrium_with": ["the phases into which the crystal would decompose, in its place", "solid CdSe from the Materials Project", "solid CdTe from the Materials Project"]}, "opposite_growth": {"chemical_potentials_from_elements_at_0_K_eV": {"Te": 0.0, "Se": -0.18}, "in_equilibrium_with": ["the phases into which the crystal would decompose, in its place", "solid HgTe from the Materials Project", "solid HgSe from the Materials Project"], "adds_to_formation_energy_eV": 0.23}}, "structure": {"cell": {"a": 4.474, "c": 21.856}, "sites": [["Hg", "3a", 0, 0, 0], ["Cd", "3a", 0, 0, 0.4892], ["Te", "3a", 0, 0, 0.6189], ["Se", "3a", 0, 0, 0.122]], "relaxed_in": "r²SCAN+rVV10", "starting_structure": "a calculated one from the Alexandria database"}, "ground_state": {"method": "r²SCAN+rVV10", "program": "our DFT code", "energy_above_hull_meV_per_atom": 41, "magnetic_order": "none"}, "notes_on_the_results": {"notes": ["Its formation energy is below zero at every Fermi level, so either the crystal takes up this defect in bulk, or a competing phase that would limit it isn't listed.", "Charges from +2 to −2 were calculated, in a supercell of 48 atoms whose images lie 11.8 Å apart. There, at one mean-value k-point, away from Γ, VASP relaxed 15 defect structures with PBEsol, and then, with r²SCAN+rVV10, the best at each charge that the defect held. A relaxation stops, often at its first step in the second functional, once it is predicted to gain under 4 meV more in the first or 8 meV in the second, and that gain is counted. One that runs out of steps may have up to 50 meV left. The size correction (after Kumagai and Oba) uses a static permittivity of 13.4 to 15.1 by axis, from our DFT code's perturbation theory with r²SCAN. That functional gives this crystal next to no gap, so the permittivity is a rough one, from a coarse k-mesh that avoids the points of high symmetry.", "Aligned by the mean electrostatic potential, HSE06's valence-band top lies 0.19 eV below r²SCAN+rVV10's, and its conduction-band bottom 0.21 eV above r²SCAN+rVV10's, whose gap is 0.00 eV with the supercell's settings. Since its bands meet or nearly do, r²SCAN+rVV10's edges needn't be the same states as HSE06's, so whatever rests on them is rough. Spin–orbit coupling is left out, and may narrow that gap by up to a few tenths of an eV. Unless it is said below, a deep level stays put while those edges move, so its depth changes by that edge's shift.", "The defect is neutral at every Fermi level, with no level in the gap.", "At a charge of 0, it has 1 Hg at 2.79 Å and 3 Cd at 2.82 Å, where Se had 1 Hg at 2.67 Å and 3 Cd at 2.69 Å.", "These energies put the crystal 41 meV per atom above its competing phases of other formulas, so it is taken as level with them, which narrows the chemical potentials' range or fixes them.", "The remaining notes are on the crystal's structure and ground state.", "The ground state's bands, in r²SCAN+rVV10, touch or overlap only slightly, and that functional can close a real gap."]}, "run_times": {"this_property": ["Our DFT code, r²SCAN single point, 2 runs (4 atoms): 7 s (108 k-points) and 29 s (1,728 k-points) on 4 vCPUs (AMD EPYC).", "Our DFT code, r²SCAN single point with band energies, 2 runs (4 atoms, 392 k-points): 11 s (bands at 3 k-points) and 26 s (bands at 180 k-points) on 4 vCPUs (AMD EPYC).", "Our DFT code, r²SCAN single point with band energies (4 atoms, 392 k-points, bands at 663 k-points): 16 s on 16 vCPUs (AMD EPYC).", "Our DFT code, HSE06 single point (4 atoms, 108 k-points): 21 s on 16 vCPUs (AMD EPYC).", "Our DFT code, HSE06 single point with band energies (4 atoms, 108 k-points, bands at 3 k-points): 17 s on 16 vCPUs (Intel Xeon 6975P-C).", "Our DFT code, r²SCAN single point with band energies (4 atoms, 196 k-points, bands at 4 k-points): 5 s on 4 vCPUs (Intel Xeon 6975P-C).", "Our DFT code, r²SCAN DFPT permittivity and Born charges with their ground state (4 atoms, 64 k-points): 6.3 min on 4 vCPUs (Intel Xeon Platinum 8124M).", "Our DFT code, r²SCAN DFPT Γ-point phonons with their ground state (4 atoms, 64 k-points): 31 s on one H100 GPU.", "pydefect, finite-size charge corrections, 12 runs: 2 to 3 s each on 4 vCPUs, summing to 28 s.", "Its runs, timed or not, include those on the perfect crystal, and any on an element, but not those behind its hull of competing phases."]}}